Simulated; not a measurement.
{"formula": "Na2TiSe3", "space_group": "P2_1/m", "property": "band gap", "method": {"name": "HSE06, without phonons or spin–orbit coupling, but for the values that name the coupling", "program": "dft", "known_error": "In our tests on 150 semiconductors to which it gave 1 to 4 eV, HSE06 missed the measured gap by 0.3 eV on average, and was up to about 1 eV too narrow in ionic ones."}, "notes": ["HSE06's band edges were sought on its k-mesh, at points where the ground state's bands lie at or near their edges, and where its own levels pointed to a narrower gap. So a place that symmetry doesn't fix is usually taken from those bands, and is only rough.", "Coordinates of k are in the reciprocal axes of the conventional cell."], "values": {"band_gap_eV": 1.36, "gap_type": "indirect", "valence_top_at": "near k = (0, 0.13, 0)", "conduction_bottom_at": "near k = (0.2, 0, 0.17)", "least_direct_gap_eV": 1.48, "least_direct_gap_at": "Γ", "band_gap_with_spin_orbit_eV": 1.33}, "structure": {"cell": {"a": 7.224, "b": 3.772, "c": 9.912, "beta": 93.3}, "sites": [["Na", "2e", 0.0809, 0.25, 0.1517], ["Na", "2e", 0.7478, 0.25, 0.5127], ["Ti", "2e", 0.3919, 0.25, 0.8211], ["Se", "2e", 0.1107, 0.25, 0.6834], ["Se", "2e", 0.4386, 0.25, 0.3008], ["Se", "2e", 0.7027, 0.25, 0.0123]], "relaxed_in": "r²SCAN", "starting_structure": "a calculated one from the Open Quantum Materials Database"}, "ground_state": {"method": "r²SCAN", "program": "dft", "energy_above_hull_meV_per_atom": 0, "band_gap_eV": 0.79, "magnetic_order": "none"}, "notes_on_the_results": {"notes": ["At their nearest, the two edges' k-points lie 0.30 Å⁻¹ apart.", "The gap with spin–orbit coupling is HSE06's, less the 0.03 eV that the coupling takes from the gap in r²SCAN on this structure."]}, "run_times": {"this_property": ["HSE06 single point with band energies (12 atoms, 72 k-points, bands at 5 k-points): 67 s on 16 vCPUs (Intel Xeon).", "r²SCAN+SOC single point with band energies (12 atoms, 60 k-points, with a search for the band edges over many further k-points): 21 s on 16 vCPUs (Intel Xeon).", "Together these used 23 vCPU-minutes.", "Of these, the runs added for a study of the band edges with spin–orbit coupling (methods run: r²SCAN+SOC) used 5.6 vCPU-minutes.", "A calculation may also rest on runs that weren't added for it."]}}